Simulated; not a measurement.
{"formula": "K", "space_group": "Im-3m", "property": "sound speeds, the Debye temperature, and rough estimates of the thermal conductivity", "method": {"name": "Christoffel's equation for sound, starting from the crystal as relaxed in PBE+D3", "program": "dft", "run_in": "PBE+D3", "by_quantity": ["Debye temperature, longitudinal speed of sound, transverse speed of sound: PBE+D3, from the elastic constants"], "in_general": "The elastic constants, from strained cells in the ground state's own method, give the speeds and the Debye temperature. Cahill's model gives the conductivity of a glass, and Slack's formula a rough one for the crystal, with no scattering calculated and the anharmonicity guessed from Poisson's ratio. In our test on 51 measured crystals, with r²SCAN's elastic constants, Slack's was typically off by a factor of 2.6, either way. The ground state's own program gives the stresses. Our own scripts fit the elastic constants to them, and apply the published formulas."}, "values": {"longitudinal_sound_speed_of_a_polycrystal_in_km/s": 2.56, "shear_sound_speed_of_a_polycrystal_in_km/s": 1.27, "Debye_mean_of_the_sound_speeds_in_km/s": 1.33, "highest_sound_speed_in_any_direction_in_km/s": 2.98, "lowest_sound_speed_in_any_direction_in_km/s": 0.7, "acoustic_impedance_of_a_polycrystal_in_MRayl": 2.4, "Debye_temperature_from_the_elastic_constants_in_K": 97, "least_lattice_thermal_conductivity_at_300_K_by_Cahill's_model_in_W/(m_K)": 0.17, "lattice_thermal_conductivity_at_300_K_by_Slack's_formula_in_W/(m_K)": null}, "structure": {"cell": {"a": 5.162}, "sites": [["K", "2a", 0, 0, 0]], "relaxed_in": "PBE+D3", "starting_structure": "a measured one from the Crystallography Open Database"}, "notes_on_the_results": {"notes": ["Sound, from the elastic constants by the DFT code's PBE+D3: in a polycrystal 2.56 km/s lengthwise and 1.27 in shear, from a bulk modulus of 4.2 GPa, a shear modulus of 1.5 GPa and a density of 0.94 g/cm³. Its acoustic impedance is 2.4 MRayl.", "The three waves' speeds in km/s are 2.25, 1.82 and 1.82 along a. Over all directions they range from 0.70 to 2.98.", "Debye temperature: 97 K, from a mean speed of 1.33 km/s, which is over the single crystal's directions and weights the slowest waves most.", "Cahill's model gives 0.17 W/(m K) at 300 K for the conductivity that its lattice would have as a glass, which is roughly the least that it could have.", "In PBE+D3 it is a metal, whose electrons carry and scatter heat, so Slack's estimate is left out."]}, "run_times": {"this_calculation": ["PBE+D3 relaxation in a fixed cell for the elastic constants, 2 runs (1 atom, 18×18×18 k-mesh, 1 step): 5 s each on 4 vCPUs (AMD EPYC)."]}}